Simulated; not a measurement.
{"formula": "Cu2SiO3", "space_group": "Imm2", "property": "point defect", "of": {"defect": "O vacancy", "site": ["O", "4d", 0, 0.1264, 0.2458]}, "method": {"name": "HSE06 supercell at one k-point, with the atoms held where r²SCAN left them after a search in PBEsol, and corrected for its size", "program": "VASP 6.6.1, with our DFT code for the band gap and the permittivities, and pydefect 0.10.1 for the correction", "known_error": "Seven anion vacancies' levels were 0.5 eV from measured ones on average."}, "notes": ["VASP then ran HSE06 on one of the defect's structures and on the perfect cell, with the atoms held. Those are the states that were stable in r²SCAN or might become so, and the hybrid hasn't tested any other charge. The valence-band top is the perfect cell's highest level, moved by r²SCAN's step from its k-point to the true top, and the gap of 2.4 eV is HSE06's by our DFT code.", "The remaining notes are on the crystal's structure and ground state.", "r²SCAN binds monovalent Cu in oxides too weakly against divalent Cu and the metal, by about 0.1 eV for each Cu atom in our test against measurement. So it makes Cu₂O unstable against CuO and Cu, though the real one is stable.", "r²SCAN puts Cu's and Ag's filled d levels too high, so such a compound's gap is typically 0.8 to 1.5 eV too narrow, and can close."], "caution": "Some of these results are doubtful; see the notes after them.", "structure": {"cell": {"a": 2.834, "b": 10.689, "c": 4.382}, "sites": [["Cu", "4d", 0, 0.278, 0], ["Si", "2a", 0, 0, 0.0418], ["O", "2b", 0, 0.5, 0.341], ["O", "4d", 0, 0.1264, 0.2458]], "relaxed_in": "r²SCAN", "starting_structure": "a guess, made by putting other elements into a known structure and scaling its cell"}, "values": {"host_band_gap_eV": 2.39, "stable_charges": [0], "further_charges_may_be_stable": true, "transition_levels": []}, "ground_state": {"method": "r²SCAN", "program": "our DFT code", "energy_above_hull_meV_per_atom": 231, "magnetic_order": "none"}, "notes_on_the_results": {"notes": ["By its imaginary polar vibration the perfect crystal would distort at 0 K, and these numbers are for the undistorted form.", "Charges from +2 to 0 were calculated, in a supercell of 72 atoms whose images lie 9.5 Å apart. There, at one mean-value k-point, away from Γ, VASP relaxed six defect structures with PBEsol, and then, with r²SCAN, the best at each charge that the defect held. A relaxation stops, often at its first step in the second functional, once it is predicted to gain under 4 meV more in the first or 8 meV in the second, and that gain is counted. One that runs out of steps may have up to 50 meV left. The size correction (after Kumagai and Oba) uses a static permittivity taken as 8 to 183 by axis. In our DFT code's perturbation theory with r²SCAN a polar vibration is imaginary, at 117i cm⁻¹, so the crystal has no static permittivity of its own, and that vibration is taken as real and very soft. Of two sites it is on the one that is lowest at a charge of +2, by 1.94 eV in PBEsol. Its other charges were started only there, and on another site its levels may differ.", "The defect is neutral at every Fermi level, with no level found in the gap. No positive state was found to be stable in the gap. No negative state was found to be stable in the gap.", "Counting from the valence-band top, the study from r²SCAN's energies, in the same gap, has no level in the gap.", "At a charge of 0, its nearest Si (at first 1.62 Å away) moves about 0.35 Å inwards, and its nearest Cu (at first 1.95 Å away) moves about 0.05 Å inwards.", "No run was made at a negative charge, since the search stops where PBEsol shows no level of the defect's own for more electrons, so such a state isn't ruled out.", "The study in r²SCAN has these doubts, which the hybrid hasn't tested. At a charge of +2, the Si that has lost its O may regain a fourth bond by sharing an anion from nearby. Two thirds of such vacancies relaxed to that form in our runs, but no starting structure had it, and this one may have missed it. Of eight that missed it and were repeated in a larger supercell, two reached it there, in zircon-type YVO₄ and ScVO₄, and their energies fell by 1.7 and 1.0 eV. So here the energy at +2 may be too high, and a level too low or missing.", "The remaining notes are on the crystal's structure and ground state.", "The crystal's relaxation moved far from the starting structure."]}, "run_times": {"this_property": ["Our DFT code, r²SCAN single point (6 atoms, 160 k-points): 6 s on 4 vCPUs (AMD EPYC).", "Our DFT code, HSE06 single point (6 atoms, 288 k-points): 29 s on 16 vCPUs (AMD EPYC).", "Our DFT code, r²SCAN single point with band energies (6 atoms, 384 k-points, bands at 4 k-points): 7 s on 4 vCPUs (AMD EPYC).", "Our DFT code, r²SCAN DFPT Γ-point phonons, permittivity and Born charges with their ground state (6 atoms, 432 k-points, further k-points of its own for the field's response): 26 s on 16 vCPUs (AMD EPYC).", "pydefect, finite-size charge corrections, 4 runs: 3 to 4 s each on 4 vCPUs, summing to 14 s.", "Its runs, timed or not, include those on the perfect crystal, and the semilocal search for the defect's structures."]}}